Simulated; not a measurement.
{"formula": "HgZnS2", "space_group": "Pmn2_1", "property": "Seebeck coefficient against doping and temperature", "of": {"carriers": "electrons"}, "method": {"name": "Boltzmann equation at a constant relaxation time, on HSE06's bands with spin–orbit coupling, as our own script fitted them to its levels and r²SCAN's", "program": "The DFT code and BoltzTraP2 26.3.1", "known_error": "In our tests on 16 doped crystals with gaps under 1 eV in r²SCAN, it missed 66 measured coefficients by 20 μV/K in the median, and nine in ten by under 70. Our checks add no k-points between the lines that a note describes, so a value can occasionally be off by several times what they show, above all where many bands cross near an edge, as in a supercell."}, "notes": ["Each mass is that of one parabolic band with as many electrons and the same conductivity or Seebeck coefficient.", "The values without an axis are for grains of all orientations side by side.", "While one sign of carrier conducts, the coefficient depends on how the relaxation time changes with energy, and not on its length. The second set of values has scattering in proportion to the density of states, which in doped crystals missed measurements by more, nearly always falling short, and sometimes had the wrong sign.", "The highest power factor is sought among the dopings of 10¹⁷ to 10²¹ per cm³ that give the coefficient the carriers' own sign, and leave the Fermi level within 0.5 eV of the gap.", "Doping only moves the Fermi level in the static crystal's bands, which is crude at 10²¹ per cm³. Phonon drag and polarons are left out, and whether the crystal can be so doped or so heated isn't calculated."], "caution": "Some of these results are doubtful; see the notes after them.", "structure": {"cell": {"a": 3.959, "b": 8.032, "c": 5.66}, "sites": [["Hg", "2a", 0, 0.1402, 0], ["Zn", "2a", 0, 0.6165, 0.0062], ["S", "2a", 0, 0.3956, 0.7342], ["S", "2a", 0, 0.8606, 0.7869]], "relaxed_in": "r²SCAN", "starting_structure": "a calculated one from the Alexandria database"}, "values": {"net_doping_per_cm3": [1e+18, 1e+19, 1e+20, 1e+21], "seebeck_coefficient_microvolt_per_K": {"300 K": [-249, -92, -25, null], "600 K": [-341, -160, -51, null], "900 K": [-398, -210, -75, null]}, "seebeck_coefficient_with_scattering_by_density_of_states_microvolt_per_K": {"300 K": [-202, -56, -6, null], "600 K": [-285, -110, -15, null], "900 K": [-337, -151, -26, null]}, "seebeck_coefficient_by_axis_microvolt_per_K": {"a": {"300 K": [-249, -92, -25, null], "600 K": [-340, -160, -50, null], "900 K": [-397, -209, -74, null]}, "b": {"300 K": [-250, -92, -26, null], "600 K": [-341, -161, -51, null], "900 K": [-399, -211, -76, null]}, "c": {"300 K": [-250, -92, -25, null], "600 K": [-341, -160, -50, null], "900 K": [-398, -210, -74, null]}}, "conductivity_over_relaxation_time_1e18_per_ohm_m_s": {"300 K": [0.18, 1.7, 12, null], "600 K": [0.17, 1.6, 12, null], "900 K": [0.15, 1.5, 11, null]}, "conductivity_over_relaxation_time_by_axis_1e18_per_ohm_m_s": {"a": {"300 K": [0.17, 1.6, 11, null], "600 K": [0.16, 1.5, 11, null], "900 K": [0.15, 1.4, 11, null]}, "b": {"300 K": [0.2, 1.8, 13, null], "600 K": [0.18, 1.7, 13, null], "900 K": [0.17, 1.6, 13, null]}, "c": {"300 K": [0.17, 1.6, 11, null], "600 K": [0.16, 1.5, 11, null], "900 K": [0.15, 1.4, 11, null]}}, "undoped_seebeck_coefficient_microvolt_per_K": {"900 K": -538}, "undoped_seebeck_coefficient_with_scattering_by_density_of_states_microvolt_per_K": {"900 K": -812}, "undoped_seebeck_coefficient_by_axis_microvolt_per_K": {"a": {"900 K": -255}, "b": {"900 K": -818}, "c": {"900 K": -602}}, "undoped_conductivity_over_relaxation_time_1e18_per_ohm_m_s": {"900 K": 0.00062}, "undoped_conductivity_over_relaxation_time_by_axis_1e18_per_ohm_m_s": {"a": {"900 K": 0.00071}, "b": {"900 K": 0.00058}, "c": {"900 K": 0.00057}}, "undoped_carriers_of_each_sign_per_cm3": {"900 K": 3300000000000000.0}, "fermi_level_above_the_conduction_band_bottom_eV": {"300 K": [0.0, 0.1, 0.42, null], "600 K": [-0.07, 0.08, 0.41, null], "900 K": [-0.16, 0.04, 0.39, null]}, "conductivity_mass_in_electron_masses": {"300 K": [0.16, 0.17, 0.24, null], "600 K": [0.17, 0.18, 0.24, null], "900 K": [0.18, 0.19, 0.25, null]}, "seebeck_mass_in_electron_masses": {"300 K": [0.15, 0.15, 0.18, null], "600 K": [0.15, 0.16, 0.18, null], "900 K": [0.16, 0.16, 0.19, null]}, "highest_power_factor_over_relaxation_time_1e10_W_per_m_K2_s": {"300 K": 1.5, "600 K": 4.1, "900 K": 7.4}, "doping_at_that_power_factor_per_cm3": {"300 K": 5e+18, "600 K": 1e+19, "900 K": 3e+19}, "seebeck_coefficient_at_that_power_factor_microvolt_per_K": {"300 K": -129, "600 K": -135, "900 K": -136}, "gap_of_these_bands_eV": 1.48}, "ground_state": {"method": "r²SCAN", "program": "dft", "energy_above_hull_meV_per_atom": 31, "magnetic_order": "none"}, "notes_on_the_results": {"notes": ["The bands are r²SCAN's, corrected by a fit to HSE06's own levels at 44 k-points. Near the edges the fit misses a point that is left out of it by about 5 meV, on average.", "The bands have a gap of 1.48 eV, against a gap of 0.86 eV in r²SCAN with spin–orbit coupling.", "Within 0.3 eV of their bottom, the conduction bands have minima at Γ (one valley).", "The sums count the calculated bands' states within 1.2 eV of the band edges, with BoltzTraP2's limit on the Fermi function's argument (fd._FD_XMAX) set to 60. For the second set, our script finds the mean squared velocity at each energy in bins of 0.005 meV, on up to eight randomly shifted k-meshes.", "BoltzTraP2 interpolated the bands from 591 k-points that symmetry leaves distinct, and misses further points near the edges by about 1 meV. The crystal's lattice planes lie up to 8.0 Å apart, so each k-point near a band edge was put on a line of 12 across the zone, at right angles to those planes. As a check, the sums were repeated with lines of half as many, and with a Fourier series that is smoother from one line to the next, each time with other random shifts. That changes the given tables of Seebeck coefficients and conductivities by 2% or less, with a coefficient's size taken as at least 86 μV/K and at most 500.", "The undoped values hang on the gap, and the coefficient above all on the assumption that electrons and holes have the same relaxation time. At 900 K they hold only for a perfect crystal, since a real one's defects can outnumber so few carriers. At 300 and 600 K so few carriers cross the gap that they aren't given.", "A null Seebeck coefficient at one doping is where the Fermi level would lie over 0.5 eV beyond the gap, which wasn't calculated.", "The remaining notes are on the crystal's structure and ground state.", "Without spin–orbit coupling, a narrow gap in r²SCAN of a compound of Sb, Te, Hg or Tl can be too wide as well as too narrow."]}, "run_times": {"this_property": ["r²SCAN+SOC single point with band energies, 7 runs (8 atoms, 108 k-points): from 10 s (bands at 6 k-points) to 29 s (bands at 98 k-points) on 16 vCPUs (AMD EPYC), summing to 2.1 min.", "Gaussian-process model of a hybrid's correction to the bands, 3 runs: 1 to 3 s each on 4 vCPUs (Intel Xeon), summing to 6 s.", "HSE06+SOC single point with band energies, 2 runs (8 atoms, 30 k-points, light settings): 96 s (bands at 14 k-points) and 1.9 min (bands at 18 k-points) on 16 vCPUs (AMD EPYC).", "r²SCAN+SOC single point with band energies, 2 runs (8 atoms, 108 k-points): 51 s (bands at 148 k-points) and 51 s (bands at 147 k-points) on 16 vCPUs (Intel Xeon).", "BoltzTraP2, band interpolation and Boltzmann transport, 3 runs (8 atoms, 10 bands): from 21 s to 35 s (both of those: 591 irreducible k-points) on 4 vCPUs (AMD EPYC), summing to 83 s.", "BoltzTraP2, band interpolation and search for valleys (8 atoms, 10 bands, 302 irreducible k-points): 17 s on 4 vCPUs (AMD EPYC).", "Together these used 2.1 vCPU-hours."]}}